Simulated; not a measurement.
{"step": "SiF3I* → SiF3* + I*", "face": "NiSi(111)", "about": "Part of a network of reactions for the thermal atomic layer deposition of NiSi on itself. The slab was cut from the crystal at rev-vdW-DF2's lattice (a = 5.156, b = 3.364, c = 5.600 Å), and is 8.2 Å thick, with its lowest 57% of atoms held and Ni and Si outermost. In rev-vdW-DF2 it had the lowest surface energy, by only 1 to 3%, of 39 endings of 9 low-index faces that aren't polar, each in its smallest cell, at chemical potentials midway between those of the film's equilibria with its two neighbouring solids. In rev-vdW-DF2's tests of this slab with Cl, CO and an adatom, a finer k-mesh than the energies' moved an energy of adsorption by up to 0.01 eV (0.8%), a wider cell (where the site was the same) by 0.009 eV (0.7%), and more held layers by 0.03 eV (2.3%), where the percentages are of those energies' mean size.", "method": "Plane-wave PAW DFT in our DFT code. rev-vdW-DF2 made the structures and vibrations, from starts that learned potentials proposed, and r²SCAN+rVV10, optB88-vdW and RPBE are single points on those structures. optB88-vdW is close kin to rev-vdW-DF2, so their agreement shows little, and RPBE has no dispersion, so it binds large fragments too weakly. A star marks what is adsorbed. Each fragment is alone in its cell on a clean face, where a film that grows is crowded and rough. Energies are electronic, with no zero-point energy unless they say so. The slab is Ni42Si48, with its lowest 51 atoms held, in a cell of 1.16 nm² by 27.5 Å, with a dipole correction. Its k-mesh is 2×2 shifted for structures and 3×3 shifted for energies, which are extrapolated from a Gaussian smearing of 0.2 eV. Each energy had a search for lower electronic states. rev-vdW-DF2's also tested for a magnet, and the other methods have spin only where it found one. Wavenumbers are with the slab held still, so by the reduced mass the stretch of a bond to one of its atoms is too low, by up to about half where that atom is much the lighter. Reactants and products are each at their lowest found, and apart, from runs that aren't among those timed here. For a metal complex that any cycle doses, a whole silane, H2, O2, O3 and N2O, that is only among the forms in which it lands from the gas. Free molecules and solids were relaxed in rev-vdW-DF2 too, in cells and meshes of their own, and each method has one cutoff for them and the slab. Atoms count as bonded within 1.22 times the sum of their covalent radii plus 0.1 Å, and hollows of different stacking aren't told apart.", "search": "The learned potential PET-MAD began 18 scans and 40 guesses with the bonds half made, and refined the lowest, which it also tried at 24 other places. Another learned potential climbed from 32 copies of the lowest tops. DFT tried 4 of the lowest paths, and a lower one may exist. Moves between sites and conformers are taken to be faster than the step. One calculator jumped between all these structures, which is the likely cause of any warning on its trajectory's energy.", "known_errors": ["Against 15 barriers of small molecules on Ru, Rh, Ir and NiAl, derived from measurements (three are those of functionals that match molecular beams, one of them RPBE), the mean absolute error was 0.41 eV (46% of the mean size) in rev-vdW-DF2, 0.50 (55%) in r²SCAN+rVV10, 0.35 (39%) in optB88-vdW and 0.16 (18%) in RPBE. On average rev-vdW-DF2 put the 7 from the gas 0.56 eV (77%) too low, the 5 splittings on the surface 0.29 eV (31%) too low and the 3 recombinations 0.28 eV (22%) too high. In rev-vdW-DF2, 29 differences between them of over 0.2 eV (0.87 on average) were 58% off, and 86% had the right sign. So rev-vdW-DF2 missed our pass mark (0.2 eV and 25%, with differences under 50% off and 85% right in sign). RPBE met it. Trends between faces are barely tested. No measured case had a halogen, a precursor or a large ligand, or was on Mo or a silicide.", "A random 162 steps were searched again on PET-MAD alone, about three times as hard and from another seed. In rev-vdW-DF2 its top was over 0.1 eV lower (about 14% of a typical barrier) in 24, and that much higher in 11. Only 10 of the lower ones were converged saddles that lead to the products, and those were at most 0.5 eV lower.", "As a test of the program alone, VASP made r²SCAN+rVV10 single points on the same structures for 1099 steps of smaller fragments without spin. Its barriers differed from our DFT code's by a mean 0.004 eV (0.6% of their mean size), and by at most 0.03."], "outcome": "The top is a saddle that was converged on DFT's forces, with a negative curvature along its mode. DFT relaxations from its two sides gave the structures before and after it. Those could stop at 0.05 eV/Å, so either may be a shelf and no true minimum.", "top_above_the_reactants_eV": {"rev-vdW-DF2": 0.33, "r²SCAN+rVV10": 0.36, "optB88-vdW": 0.33, "RPBE": 0.48, "range": "0.15 eV, 40% of their mean size (0.03 eV without RPBE)"}, "top_above_the_free_molecule_eV": {"rev-vdW-DF2": -0.07, "r²SCAN+rVV10": -0.08, "optB88-vdW": -0.14, "RPBE": 0.65, "range": "0.79 eV, 336% of their mean size (0.07 eV without RPBE)", "signs": "differ, but only by RPBE's"}, "reaction_energy_eV": {"rev-vdW-DF2": -1.52, "r²SCAN+rVV10": -1.68, "optB88-vdW": -1.53, "RPBE": -1.4, "range": "0.28 eV, 18% of their mean size (0.16 eV without RPBE)", "signs": "agree"}, "rates": {"about": "By transition-state theory, at kT/h over the highest in free energy of the top and the two sides, with no tunnelling, diffusion or count of equivalent paths. Where two fragments meet, a constant is per site, and is to be multiplied by both coverages. The adsorbate's atoms vibrate harmonically on a rigid slab, with imaginary modes and those under 50 cm⁻¹ raised to that, which understates the entropy of what is loosely bound.", "°C": [200, 300, 400], "forward": {"rev-vdW-DF2_zero_point_change_to_the_top_eV": -0.02, "rev-vdW-DF2_prefactor_over_the_top_at_300_°C_per_s": "1.7e+12", "log10_rate_constant_per_s": {"rev-vdW-DF2": [8.9, 9.5, 9.9], "r²SCAN+rVV10": [8.6, 9.2, 9.7], "optB88-vdW": [8.9, 9.5, 9.9], "RPBE": [7.3, 8.2, 8.8], "range": [1.6, 1.3, 1.1], "range_without_RPBE": [0.3, 0.3, 0.2]}}, "backward": {"rev-vdW-DF2_zero_point_change_to_the_top_eV": -0.01, "rev-vdW-DF2_prefactor_over_the_top_at_300_°C_per_s": "2.4e+12", "log10_rate_constant_per_s": {"rev-vdW-DF2": [-7.2, -3.8, -1.4], "r²SCAN+rVV10": [-9.2, -5.4, -2.8], "optB88-vdW": [-7.3, -3.8, -1.4], "RPBE": [-7.5, -4.0, -1.6], "range": [2.0, 1.6, 1.4], "range_without_RPBE": [2.0, 1.6, 1.4]}}, "from_the_gas": {"about": "Of an ideal gas that is trapped at every collision, and then either leaves or takes this step, on 15 sites a nm².", "collisions_per_site_and_s_at_10_Pa": [5500.0, 5000.0, 4600.0], "log10_chance_per_collision": {"rev-vdW-DF2": [-3.6, -3.6, -3.5], "r²SCAN+rVV10": [-3.5, -3.5, -3.4], "optB88-vdW": [-2.8, -2.9, -2.9], "RPBE": [-11.2, -9.8, -8.8], "range": [8.4, 6.9, 5.9], "range_without_RPBE": [0.8, 0.7, 0.6]}}}, "in_rev-vdW-DF2": {"apart": {"SiF3I*": "no bond to the slab", "SiF3*": "Si to 1 Si", "I*": "I to 1 Si"}, "along_the_path": {"before": {"eV_against_the_top_on_the_structures_mesh": -0.34, "parting_Si2–I5_Å": 2.42, "bonded": "no bond to the slab"}, "top": {"eV_against_the_top_on_the_structures_mesh": 0.0, "parting_Si2–I5_Å": 2.54, "bonded": "Si to 1 Si; I to 1 Si"}, "after": {"eV_against_the_top_on_the_structures_mesh": -0.99, "parting_Si2–I5_Å": 3.62, "bonded": "Si to 1 Si; I to 1 Si"}}, "at_the_top": {"bonds_to_the_slab_Å": {"Si2–Si(s)": [2.83], "I5–Si(s)": [3.11]}, "own_bonds_Å": {"F1–Si2": 1.6, "Si2–F3": 1.6, "Si2–F4": 1.61, "Si2–I5": 2.54}, "bader_charge_e": -0.18, "bader_charges_e": {"F1": -0.86, "Si2": 2.74, "F3": -0.86, "F4": -0.84, "I5": -0.35}, "work_function_eV": {"clean": 4.92, "with_it": 5.42}, "largest_move_of_a_slab_atom_Å": 0.1, "wavenumbers_cm-1": "87i 14 22 31 57 63 127 158 195 252 342 410 753 840 894", "structure_Å": "F1 0.00 0.00 2.72; Si2 -0.90 -1.31 2.91; F3 -0.13 -2.69 2.64; F4 -0.99 -1.35 4.52; I5 -3.42 -1.18 2.65; Si(s) -0.96 -1.08 0.09; Si(s) -4.19 -1.94 -0.27"}}, "notes": ["SiF3I* is taken as it lands from the gas, with no full bond from its Si to the slab. A form with one may be much lower, and may be the one in which it lands on another face.", "In RPBE the reactant lies above the free molecule at this structure, so that method's rates here mean little."], "run_times": ["a search for a fragment's poses with the learned potential PET-MAD (95 atoms): 1,599 s on 16 vCPUs (Intel Xeon).", "a search for a step's saddles with the learned potential PET-MAD (95 atoms): 2,819 s on 16 vCPUs (Intel Xeon).", "rev-vdW-DF2 search for a saddle and its ends in our DFT code, with the learned potential PET-MAD choosing the steps, 2 runs (95 atoms): 528 to 1,800 s each on 16 vCPUs (AMD EPYC).", "rev-vdW-DF2 relaxation of a slab in our DFT code (90 atoms): 40 s on 16 vCPUs (AMD EPYC).", "rev-vdW-DF2 single point on a slab in our DFT code, with a search for lower electronic states, 3 runs (90 to 95 atoms): 25 to 772 s each on 16 vCPUs (AMD EPYC, Intel Xeon).", "r²SCAN+rVV10 single point on a slab in our DFT code, with a search for lower electronic states, 2 runs (90 to 95 atoms): 171 to 173 s each on 16 vCPUs (AMD EPYC).", "optB88-vdW single point on a slab in our DFT code, with a search for lower electronic states, 2 runs (90 to 95 atoms): 38 to 57 s each on 16 vCPUs (AMD EPYC).", "RPBE single point on a slab in our DFT code, with a search for lower electronic states, 2 runs (90 to 95 atoms): 40 to 58 s each on 16 vCPUs (AMD EPYC).", "searches for saddles and their ends with a learned potential, and not DFT (95 atoms): 16 s on one shared H100.", "rev-vdW-DF2 force constants of an adsorbate by finite differences in our DFT code (95 atoms): 1,342 s on 16 vCPUs (Intel Xeon)."]}